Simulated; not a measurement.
{"formula": "Sn2ICl3", "space_group": "C2/m", "property": "spin–orbit splittings at the band edges", "method": {"name": "r²SCAN with spin–orbit coupling", "program": "dft", "known_error": "In our tests on 11 semiconductors with no atom heavier than tellurium, r²SCAN's split-off energies were typically 5% under the measured ones (in Carrier and Wei, arXiv:cond-mat/0403409), while its gaps are usually too narrow, and its spin splittings have had only one test against measurement (Sakano et al., arXiv:1205.3005)."}, "notes": ["The bands, and so the gap, were made self-consistent with spin–orbit coupling, with no atom moved.", "The crystal has an inversion, which with time reversal keeps every level twofold, so no band's spins are split.", "Coordinates of k are in the reciprocal axes of the conventional cell.", "The remaining notes are on the crystal's structure and ground state.", "The gap of a halide in r²SCAN+rVV10 is typically 25 to 35% too narrow, by our tests."], "caution": "The crystal's structure or ground state is in some doubt; see the notes after the results.", "structure": {"cell": {"a": 17.954, "b": 4.23, "c": 11.781, "beta": 117.15}, "sites": [["Sn", "4i", 0.1339, 0, 0.3958], ["Sn", "4i", 0.369, 0, 0.0903], ["I", "4i", 0.0856, 0, 0.7007], ["Cl", "4i", 0.2244, 0, 0.0913], ["Cl", "4i", 0.2818, 0, 0.4104], ["Cl", "4i", 0.4045, 0, 0.7728]], "relaxed_in": "r²SCAN+rVV10", "starting_structure": "a calculated one from the Alexandria database"}, "values": {"r²SCAN_gap_without_the_coupling_eV": 2.65, "r²SCAN_gap_with_the_coupling_eV": 2.56, "valence_top_at": "near k = (0.61, 0.03, −0.26)", "conduction_bottom_at": "zone-boundary point k = (1, 0, 0)", "valence_spin_splitting_meV": 0, "valence_spin_splitting_coefficient_α_eV_Å": 0, "conduction_spin_splitting_meV": 0, "conduction_spin_splitting_coefficient_α_eV_Å": 0}, "ground_state": {"method": "r²SCAN+rVV10", "program": "dft", "energy_above_hull_meV_per_atom": 61, "magnetic_order": "none"}, "notes_on_the_results": {"notes": ["Without the coupling, neither edge is a threefold level that lies clear of the other bands, so no split-off energy is given.", "The remaining notes are on the crystal's structure and ground state.", "The crystal's relaxation moved far from the starting structure."]}, "run_times": {"this_property": ["r²SCAN single point, 2 runs (12 atoms): 15 s (36 k-points) and 34 s (108 k-points) on 4 vCPUs (Intel Xeon).", "r²SCAN single point with band energies (12 atoms, 36 k-points, bands at 65 k-points): 10 s on 16 vCPUs (Intel Xeon).", "r²SCAN single point with band energies, 2 runs (12 atoms, 36 k-points): 17 s (bands at 15 k-points) and 19 s (bands at 10 k-points) on 4 vCPUs (Intel Xeon).", "r²SCAN+SOC single point with band energies (12 atoms, 36 k-points, with a search for the band edges over many further k-points): 25 s on 16 vCPUs (Intel Xeon).", "Together these used 15 vCPU-minutes."]}}